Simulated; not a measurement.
{"formula": "GeTe", "space_group": "R3m", "property": "phonon-limited carrier mobility", "of": {"carriers": "electrons"}, "method": {"name": "An attempt at the iterated Boltzmann equation with all phonons and electron–phonon matrix elements in PBEsol at the structure given, dipoles and quadrupoles included, on bands that our own script fitted to HSE06's, with spin–orbit coupling in the bands but not in the permittivities", "program": "ABINIT 10.8.3, and our DFT code for HSE06's bands"}, "notes": ["The remaining notes are on the crystal's structure and ground state.", "A real form can lie above another if it is made at high pressure or temperature. DFT can also misrank two forms, as r²SCAN puts rutile above anatase, and hcp Co above bcc.", "Without spin–orbit coupling, a narrow gap in r²SCAN+rVV10 of a compound of Sb, Te, Hg or Tl can be too wide as well as too narrow."], "caution": "Some of these results are doubtful; see the notes after them.", "structure": {"cell": {"a": 4.172, "c": 10.811}, "sites": [["Ge", "3a", 0, 0, 0], ["Te", "3a", 0, 0, 0.4677]], "relaxed_in": "r²SCAN+rVV10", "starting_structure": "a calculated one from the Materials Project"}, "values": {"drift_mobility_300K_cm2_per_V_s": null}, "measured": ["The measured electronic permittivity is about 32, without the free carriers' part, by infrared ellipsometry, on a polycrystalline film (Yang et al., Scientific Reports, 2019)."], "ground_state": {"method": "r²SCAN+rVV10", "program": "our DFT code", "energy_above_hull_meV_per_atom": 24, "magnetic_order": "none"}, "notes_on_the_results": {"notes": ["No value is given, since our fit of PBEsol's bands to HSE06's misses some of HSE06's levels near the edge by too much. The valleys that are named are PBEsol's, so their places and number may be wrong, above all if it inverts the bands.", "The run's numbers follow all the same, and may be far off. Its mobility at 300 K came out at 1,000 cm²/(V s) as a mean over directions, with 590 in the basal plane and 1,900 along c.", "The electrons lie in three valleys at the zone-boundary point k = (0.5, 0, 0.5) in the cell's reciprocal vectors. The band's next minimum is 0.16 eV further from the gap, in six valleys near k = (0.03, 0.03, 1.5) in the cell's reciprocal vectors. The valleys' places and number are PBEsol's.", "Averaged over the electrons at 300 K, their conductivity mass is 0.17 mₑ as a mean over directions and their density-of-states mass, for all the valleys together, 0.54 mₑ. The mobility and that conductivity mass imply that they lose their momentum every 97 fs.", "With PBEsol's gap widened by 0.28 eV, and without spin–orbit coupling, the electronic permittivity is 30.6 and the static one 62.7 as a mean over directions. The difference between their inverses, 0.017, and the polar phonons' energy set how strongly those of long wavelength scatter. The highest phonon has 22 meV. At shorter wavelengths the scattering keeps more of PBEsol's own screening.", "With a third as many wavevectors for the carriers, the mobility is 192% higher, so the value isn't converged.", "The remaining notes are on the crystal's structure and ground state.", "The crystal lies 24 meV per atom above another structure of this formula, one from Alexandria in space group R-3m, whose strongest bonds, judged by their lengths, form layers."], "on_the_method": {"known_error": "It leaves out defects, dopants, polarons and two-phonon scattering, and our tests, in which ten mobilities came out 0.7 to 3.2 times those measured, had no run that failed a check, as this one did."}}, "run_times": {"this_property": ["ABINIT, PBEsol search for band valleys with its ground state (2 atoms, bands with spin–orbit coupling): 3.3 min on 32 vCPUs (AMD EPYC).", "ABINIT, PBEsol DFPT electron–phonon coupling with its ground state and iterative Boltzmann mobilities (2 atoms, 4×4×4 q-mesh, k-meshes up to 52×52×52 near the band edge, bands with spin–orbit coupling): 13 min on 60 vCPUs (AMD EPYC)."]}}